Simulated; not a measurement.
{"formula": "RbAlBP2O8(OH)", "space_group": "P2_1/c", "property": "elastic stiffness", "method": {"name": "r²SCAN, from the stresses under strains of about 1% with the atoms relaxed, at 0 K", "program": "dft", "known_error": "In our tests of r²SCAN on semiconductors and insulators without moments, the bulk modulus was typically 6% from the measured one (167 crystals), and the shear modulus 4%, mostly too high (57)."}, "notes": ["The constants are the independent ones, in Voigt's notation, with x along a and y in the plane of a and b.", "The first three moduli are a polycrystal's, as Hill's means of Reuss's and Voigt's bounds, and they give the sound speeds and the Debye temperature. The hydrostatic bulk modulus is a single crystal's, in the limit of zero pressure. The minimum conductivity is Cahill's estimate of what vibrations alone would carry in the same solid fully disordered, at high temperature, and isn't the crystal's.", "An elastically stable crystal can still have unstable vibrations.", "The remaining notes are on the crystal's structure and ground state.", "The gap in r²SCAN is typically 20 to 30% too narrow, by our tests."], "caution": "Some of these results are doubtful; see the notes after them.", "values": {"bulk_modulus_GPa": 54.3, "shear_modulus_GPa": 36.2, "young_modulus_GPa": 88.8, "poisson_ratio": 0.23, "elastically_stable": true, "elastic_constants_GPa": {"C11": 125, "C12": 32.8, "C13": 38.9, "C22": 64.0, "C23": 36.3, "C33": 156, "C44": 31.0, "C55": 38.6, "C66": 60.6, "C15": 14.7, "C25": 18.7, "C35": 9.1, "C46": 23.6}, "density_g_per_cm3": 3.07, "hydrostatic_bulk_modulus_GPa": 46.2, "bulk_modulus_bounds_GPa": [46.2, 62.3], "shear_modulus_bounds_GPa": [30.5, 41.8], "universal_anisotropy_index": 2.2, "bulk_over_shear_modulus": 1.5, "young_moduli_along_x_y_z_GPa": [104, 45.3, 132], "linear_compressibilities_along_x_y_z_per_TPa": [4.51, 14.7, 2.41], "longitudinal_sound_speed_km_per_s": 5.78, "transverse_sound_speed_km_per_s": 3.43, "mean_sound_speed_km_per_s": 3.8, "debye_temperature_K": 495, "minimum_lattice_thermal_conductivity_W_per_m_K": 1.3}, "structure": {"cell": {"a": 9.281, "b": 8.411, "c": 9.417, "beta": 103.74}, "sites": [["Rb", "4e", 0.19, 0.1078, 0.0608], ["Al", "4e", 0.2016, 0.6532, 0.9322], ["H", "4e", 0.3907, 0.0639, 0.5004], ["B", "4e", 0.3351, 0.0514, 0.7001], ["P", "4e", 0.0704, 0.565, 0.2056], ["P", "4e", 0.414, 0.7639, 0.2231], ["O", "4e", 0.0789, 0.5132, 0.8049], ["O", "4e", 0.0809, 0.6541, 0.0677], ["O", "4e", 0.1029, 0.6698, 0.3416], ["O", "4e", 0.1909, 0.0717, 0.7339], ["O", "4e", 0.3061, 0.0369, 0.5382], ["O", "4e", 0.3432, 0.6304, 0.8179], ["O", "4e", 0.3422, 0.719, 0.5622], ["O", "4e", 0.4176, 0.1961, 0.7491], ["O", "4e", 0.4162, 0.5872, 0.2727]], "relaxed_in": "r²SCAN", "starting_structure": "a measured one from the Crystallography Open Database"}, "ground_state": {"method": "r²SCAN", "program": "dft", "energy_above_hull_meV_per_atom": 0, "magnetic_order": "none"}, "notes_on_the_results": {"notes": ["The crystal is so anisotropic that its polycrystal's shear modulus, and what follows from that, is only a rough guide."]}, "run_times": {"this_property": ["r²SCAN relaxation in a fixed cell for the elastic constants, 9 runs (60 atoms, 24 k-points): from 12 s (2 steps) to 43 s (7 steps) on 16 vCPUs (AMD EPYC), summing to 4.7 min."]}}